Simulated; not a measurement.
{"formula": "Li3DySb2", "space_group": "P-3m1", "property": "point defect", "of": {"defect": "Li vacancy", "site": ["Li", "1a", 0, 0, 0]}, "method": {"name": "r²SCAN supercell at one k-point, searched from several starting structures in PBEsol, corrected for its size, and set against HSE06's band edges", "program": "VASP 6.6.1, with our DFT code for the band edges and the permittivity, and pydefect 0.10.1 for the correction", "known_error": "This sort of defect wasn't checked systematically, but donors' levels deeper than 0.1 eV were 0.4 eV from measured ones on average, and anion vacancies' 0.6 eV; formation energies were 0.5 eV off for Schottky and Frenkel pairs, nearly all in halides, and a like calculation of neutral oxygen vacancies was 0.8 eV off; those tests had no host whose gap r²SCAN closes."}, "notes": ["The remaining notes are on the crystal's structure and ground state.", "Dy is calculated as trivalent, with its 4f electrons held in the core, so their moment and levels are left out. Its PAW file is pslibrary's, regenerated with an added f projector that was set by agreement with VASP.", "The ground state's values with spin–orbit coupling are our DFT code's without it, plus the changes that VASP finds in r²SCAN, since our DFT code can't add it with our PAW files that hold 4f electrons in the core."], "caution": "Some of these results are doubtful; see the notes after them.", "values": {"host_band_gap_eV": 0.12, "stable_charges": [0, -1], "transition_levels": [{"charges": "0/-1", "above_valence_band_eV": 0.01, "below_conduction_band_eV": 0.12, "kind": "shallow acceptor"}], "formation_energy_with_fermi_level_at_valence_band_top_eV": {"0": -0.18, "-1": -0.17}, "formation_energy_with_fermi_level_in_mid_gap_eV": -0.23, "growth_for_these_energies": {"favours_the_defect": "most", "chemical_potentials_from_elements_at_0_K_eV": {"Li": -1.02}, "in_equilibrium_with": ["elemental Sb", "solid DySb from the Materials Project"]}, "opposite_growth": {"chemical_potentials_from_elements_at_0_K_eV": {"Li": -0.1}, "in_equilibrium_with": ["solid Li₃Sb from the Materials Project", "solid LiDySb (structure by analogy)"], "adds_to_formation_energy_eV": 0.91}}, "structure": {"cell": {"a": 4.527, "c": 7.172}, "sites": [["Li", "1a", 0, 0, 0], ["Li", "2d", "1/3", "2/3", 0.1475], ["Dy", "1b", 0, 0, 0.5], ["Sb", "2d", "1/3", "2/3", 0.7479]], "relaxed_in": "r²SCAN", "starting_structure": "a calculated one from the Materials Project"}, "ground_state": {"method": "r²SCAN", "program": "our DFT code", "energy_above_hull_meV_per_atom": 0, "magnetic_order_without_4f_moments": "none"}, "notes_on_the_results": {"notes": ["Its formation energy is below zero at every Fermi level, so either the crystal takes up this defect in bulk, or a competing phase that would limit it isn't listed.", "Charges from +1 to −1 were calculated, in a supercell of 54 atoms whose images lie 10.6 Å apart. There, at one mean-value k-point, away from Γ, VASP relaxed ten defect structures with PBEsol, and then, with r²SCAN, the best at each charge that the defect held. A relaxation stops, often at its first step in the second functional, once it is predicted to gain under 4 meV more in the first or 8 meV in the second, and that gain is counted. One that runs out of steps may have up to 50 meV left. The size correction (after Kumagai and Oba) uses a static permittivity of 24 to 28 by axis, from our DFT code's perturbation theory with r²SCAN. That functional gives this crystal next to no gap, so the permittivity is a rough one, from a coarse k-mesh that avoids the points of high symmetry. Of two sites it is on the one that is lowest at a charge of −1, by 0.13 eV in PBEsol. Its other charges were started only there, and on another site its levels may differ.", "Aligned by the mean electrostatic potential, HSE06's valence-band top lies 0.13 eV below r²SCAN's, and its conduction-band bottom 0.01 eV below r²SCAN's, whose gap is 0.01 eV with the supercell's settings. Since its bands meet or nearly do, r²SCAN's edges needn't be the same states as HSE06's, so whatever rests on them is rough. Spin–orbit coupling is left out, and may narrow that gap by up to a few tenths of an eV. The 4f electrons of Dy are held in the core, so any band edge, level or trapping that they would bring is left out. Unless it is said below, a deep level stays put while those edges move, so its depth changes by that edge's shift.", "The level (0/−1) is shallow: no deeper state of its hole was found by a search that began in PBEsol, and a hydrogen-like model with a calculated band mass of 0.23 free-electron masses binds it by under 0.01 eV.", "At a charge of −1, its 6 nearest Li (at first 2.82 Å away) move about 0.15 Å inwards, and its 6 nearest Sb (at first 3.18 Å away) move about 0.05 Å outwards.", "With so narrow a gap in r²SCAN the bands are far from parabolic, so the band mass is rough, and so is a shallow level's depth.", "The remaining notes are on the crystal's structure and ground state.", "The ground state's bands, in r²SCAN, touch or overlap only slightly, and that functional can close a real gap."]}, "run_times": {"this_property": ["Our DFT code, r²SCAN single point, 2 runs (6 atoms): 6 s (100 k-points) and 8 s (384 k-points) on 4 vCPUs (AMD EPYC).", "Our DFT code, HSE06 single point with band energies (6 atoms, 144 k-points, bands at 1 k-point): 38 s on 16 vCPUs (AMD EPYC).", "Our DFT code, r²SCAN single point with band energies (6 atoms, 196 k-points, bands at 4 k-points): 7 s on 4 vCPUs (AMD EPYC).", "Our DFT code, r²SCAN DFPT permittivity and Born charges with their ground state (6 atoms, 75 k-points): 1.8 min on 4 vCPUs (AMD EPYC).", "Our DFT code, r²SCAN DFPT Γ-point phonons with their ground state (6 atoms, 75 k-points): 4.2 min on 4 vCPUs (AMD EPYC).", "pydefect, finite-size charge corrections, 9 runs: 2 to 3 s each on 4 vCPUs (AMD EPYC), summing to 21 s.", "Its runs, timed or not, include those on the perfect crystal, and any on an element, but not those behind its hull of competing phases."]}}